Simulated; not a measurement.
{"formula": "Sr12Zn2Co6O25", "space_group": "C2/m", "property": "electric field gradients and quadrupole couplings", "method": {"name": "r²SCAN+U (U = 2.3 eV on Co)", "program": "dft", "known_error": "In our tests on 74 crystals, none a known magnet or with a U, 83 quadrupole couplings lay typically 10% from the measured ones, but small ones can be far off, and in four salts with nearly degenerate d orbitals Fe's Mössbauer splittings were mostly 1.6 to 3 times too large."}, "notes": ["The gradients are for atoms at rest. Vzz is the tensor's principal value of largest size. A coupling is the size of eQVzz/h, for the isotope's tabulated quadrupole moment Q (Stone, IAEA, INDC(NDS)-0833, 2021). A site's number counts its element's sites in the structure's order.", "The gradients are those of the magnetic state, whose order, uneven filling of the orbitals or slight distortion can give a site a gradient or an asymmetry that the structure's symmetry forbids. Where it makes a site's atoms differ, the largest is given. An NQR line leaves out the hyperfine field of that order, which would split it.", "The remaining notes are on the crystal's structure and ground state.", "In our tests on oxides, the gap in r²SCAN with a U missed measured ones by 0.5 eV on average, and was about as often too wide as too narrow.", "r²SCAN+U can choose the wrong magnetic order, or give one to a crystal that really has none."], "caution": "Some of these results are doubtful; see the notes after them.", "structure": {"cell": {"a": 10.941, "b": 10.942, "c": 10.344, "beta": 105.55}, "sites": [["Sr", "4g", 0, 0.241, 0], ["Sr", "4i", 0.1624, 0, 0.6387], ["Sr", "4i", 0.2408, 0, -0.001], ["Sr", "4i", 0.3436, 0, 0.3609], ["Sr", "8j", 0.0904, 0.2528, 0.3589], ["Zn", "4i", 0.4481, 0, 0.7989], ["Co", "4i", 0.0502, 0, 0.1945], ["Co", "8j", 0.1976, 0.2506, 0.7957], ["O", "2a", 0, 0, 0], ["O", "4i", 0.0949, 0, 0.3798], ["O", "4i", 0.4005, 0, 0.6044], ["O", "8j", 0.0844, 0.1301, 0.8165], ["O", "8j", 0.0904, 0.368, 0.8363], ["O", "8j", 0.1531, 0.2459, 0.6062], ["O", "8j", 0.1729, 0.3688, 0.1652], ["O", "8j", 0.1768, 0.1309, 0.1842]], "relaxed_in": "r²SCAN+U (U = 2.3 eV on Co)", "starting_structure": "a calculated one from the Materials Project"}, "values": {"sites": {"Sr1": {"Vzz_1e21_V_per_m2": -4.92, "asymmetry": 0.85, "isotope": "87Sr", "quadrupole_coupling_size_MHz": 36.2, "highest_NQR_line_MHz": 5.67}, "Sr2": {"Vzz_1e21_V_per_m2": -2.54, "asymmetry": 0.84, "isotope": "87Sr", "quadrupole_coupling_size_MHz": 18.7, "highest_NQR_line_MHz": 2.93}, "Sr3": {"Vzz_1e21_V_per_m2": -4.99, "asymmetry": 0.81, "isotope": "87Sr", "quadrupole_coupling_size_MHz": 36.8, "highest_NQR_line_MHz": 5.79}, "Sr4": {"Vzz_1e21_V_per_m2": -7.08, "asymmetry": 0.2, "isotope": "87Sr", "quadrupole_coupling_size_MHz": 52.2, "highest_NQR_line_MHz": 8.68}, "Sr5": {"Vzz_1e21_V_per_m2": -4.66, "asymmetry": 0.13, "isotope": "87Sr", "quadrupole_coupling_size_MHz": 34.4, "highest_NQR_line_MHz": 5.72}, "Zn": {"Vzz_1e21_V_per_m2": -0.94, "asymmetry": 0.31, "isotope": "67Zn", "quadrupole_coupling_size_MHz": 2.77, "highest_NQR_line_MHz": 0.816}, "Co1": {"Vzz_1e21_V_per_m2": 11.6, "asymmetry": 0.02, "Vzz_axis": "towards a neighbouring O", "isotope": "59Co", "quadrupole_coupling_size_MHz": 118, "highest_NQR_line_MHz": 25.2}, "Co2": {"Vzz_1e21_V_per_m2": 16.6, "asymmetry": 0.22, "Vzz_axis": "at 36° to its shortest bond (to O)", "isotope": "59Co", "quadrupole_coupling_size_MHz": 169, "highest_NQR_line_MHz": 36.0}, "O1": {"Vzz_1e21_V_per_m2": 8.89, "asymmetry": 0.0, "isotope": "17O", "quadrupole_coupling_size_MHz": 5.5, "highest_NQR_line_MHz": 1.65}, "O2": {"Vzz_1e21_V_per_m2": 3.92, "asymmetry": 0.01, "isotope": "17O", "quadrupole_coupling_size_MHz": 2.43, "highest_NQR_line_MHz": 0.728}, "O3": {"Vzz_1e21_V_per_m2": 2.87, "asymmetry": 0.03, "isotope": "17O", "quadrupole_coupling_size_MHz": 1.78, "highest_NQR_line_MHz": 0.533}, "O4": {"Vzz_1e21_V_per_m2": 12.0, "asymmetry": 0.46, "isotope": "17O", "quadrupole_coupling_size_MHz": 7.42, "highest_NQR_line_MHz": 2.14}, "O5": {"Vzz_1e21_V_per_m2": 11.0, "asymmetry": 0.66, "isotope": "17O", "quadrupole_coupling_size_MHz": 6.84, "highest_NQR_line_MHz": 1.91}, "O6": {"Vzz_1e21_V_per_m2": 5.7, "asymmetry": 0.52, "isotope": "17O", "quadrupole_coupling_size_MHz": 3.53, "highest_NQR_line_MHz": 1.01}, "O7": {"Vzz_1e21_V_per_m2": 11.0, "asymmetry": 0.64, "isotope": "17O", "quadrupole_coupling_size_MHz": 6.81, "highest_NQR_line_MHz": 1.91}, "O8": {"Vzz_1e21_V_per_m2": 12.0, "asymmetry": 0.48, "isotope": "17O", "quadrupole_coupling_size_MHz": 7.45, "highest_NQR_line_MHz": 2.15}}}, "ground_state": {"method": "r²SCAN+U", "program": "dft", "energy_above_hull_meV_per_atom": 27, "magnetic_order": "antiferromagnetic"}, "notes_on_the_results": {"notes": ["By Löwdin's projections, Co1's d orbitals hold 6.91 electrons, and dxy + dx²−y² − (dxz + dyz)/2 − dz² is +0.60, with z along the axis of Vzz; Co2's d orbitals hold 6.99 electrons, and dxy + dx²−y² − (dxz + dyz)/2 − dz² is +0.47, with z along the axis of Vzz. These counts move charge from anions to cations, so they compare only between sites with like neighbours, and to about 0.03 electron. A positive imbalance makes Vzz more positive, but uneven p orbitals, which aren't counted, often outweigh it.", "Where the asymmetry is near 1, Vzz's sign and axis say little.", "The remaining notes are on the crystal's structure and ground state.", "The electrons with a U may settle in several states, and this is the lowest that a search found in this cell."]}, "run_times": {"this_property": ["r²SCAN+U single point with electric field gradients (45 atoms, 75 k-points, spin-polarised): 4.2 min on 16 vCPUs (Intel Xeon).", "r²SCAN+U single point (45 atoms, 75 k-points, spin-polarised): 5.1 min on 16 vCPUs (Intel Xeon).", "Together these used 2.5 vCPU-hours."]}}